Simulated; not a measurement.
{"material": "amorphous SiO₂/largely crystalline HfO₂ with an oxide layer of 50% Ga and 50% In", "family": "dipole layers between amorphous silica and largely crystalline hafnia", "design": {"dopant": "Ga", "codopant": "In", "share": 50}, "added_cations_1e14_per_cm2": {"Ga": 3.63, "In": 3.63}, "method": "Learned potentials made this structure. NEP89 quenched the two films, and PET-MAD relaxed them, and then, with every mass set to 25 u, melted the middle of the stack at 5000 K, held it at 3200 K for 4.5 ps, cooled it to 1400 K in 9 ps and then to 100 K, and relaxed it. r²SCAN at 500 eV (PAW, Γ point, dipole correction) then relaxed it for up to 12 steps, towards 0.12 eV/Å. Atoms tagged 0 stayed where the potentials put them, and those tagged 2 moved as one body. The undoped stacks' and crystalline oxides' values were calculated beforehand in the DFT code, with the same PAW files. A threshold shift is the vacuum step of a blank, which is the same stack with a layer of HfO₂, less this stack's.", "check_against_measurements": "This method missed its check: for six elements, differences between mean shifts were 0.32 V off, where 0.25 was allowed and predicting no change gives 0.44. That supports a large change's direction, and not its size. The other quantities are unchecked. No measured shift was compared for Ga. No measured shift was compared for In.", "limits": "There is no silicon channel, gate metal or fixed charge, and the layer was put at the interface by hand. The potentials have no explicit long-range electrostatics. PET-MAD's energies favour large dipoles more than r²SCAN's do, so it probably exaggerates differences between layers. The slab's free faces can set its gap. The melt's height is fixed by an assumed volume for each oxide, which the added thickness mostly repeats.", "note": "This is one small glass. Its step scatters from glass to glass by 0.6 to 1.2 V, depending on the layer, so only the mean of many is a prediction. A state's shares are as the DFT code divides it among the atoms, and another division would give other shares.", "zero_of_the_shifts": "The blank only adds HfO₂ to HfO₂, which should shift nothing, yet its vacuum step lies 0.26 ± 0.05 V from that of the stack with no layer, for an unknown cause. So the zero of these shifts is unsure by about that much, and those from the blank were mostly more negative than the measured ones. This layer's mean shift is negative from the blank and positive from the stack with no layer, so the calculation doesn't show which way it moves a threshold.", "threshold_shift_of_all_cells_V": {"mean": -0.091, "standard_error": 0.069, "cells": 128, "mean_from_the_stack_with_no_layer": 0.173}, "r2SCAN": {"vacuum_step_hafnia_less_silica_eV": -1.348, "slab_gap_eV": 3.26, "highest_filled_state_shares": {"Si": 0.02, "O": 0.94, "Hf": 0.03, "In": 0.01, "Ga": 0.0}, "lowest_empty_state_shares": {"Si": 0.04, "O": 0.54, "Hf": 0.06, "In": 0.27, "Ga": 0.08}, "threshold_shift_V": -0.504, "largest_force_left_eV_per_angstrom": 0.08, "dopants": {"Ga": {"effective_coordination_number": 4.37, "oxygen_bond_angstrom": 1.911, "share_of_its_oxygens_on_Si": 0.17, "share_of_its_oxygens_on_Hf": 0.89}, "In": {"effective_coordination_number": 4.48, "oxygen_bond_angstrom": 2.129, "share_of_its_oxygens_on_Si": 0.44, "share_of_its_oxygens_on_Hf": 0.69}}, "Si_O_Si_bridges": 41, "oxygens_on_one_Si": 14, "O_O_bonds": 0}, "structure_from_the_learned_potentials": {"cell_angstrom": [10.5, 10.5, 29.0], "elements": "Si Si Si O O O O O Si O O O O O O O O O Si O Si O O O Si O O O O O Si O Si O O Si Si O Si Si Si O O O Si O O O Si O O Si O Si Si O O O O O O O O Si O O O Si Si O Si Si Hf O O Hf Hf O Hf O O O O O O Hf O Hf O Hf Hf O O Hf Hf O O O O Hf O O Hf O O O O Hf Hf Hf O Hf O O O O O Hf O O O O O Hf O Hf Hf O Hf O O O Hf O Hf O O O O O Hf O O O O In O O O O Ga In O O O O Ga O O In Ga Ga In O", "tags": "10100011001001011011010010101011010110001111011001101101000110010101100012212221222112122222121212221112112111221111212111212122111122222121112111111111111111111111", "positions_angstrom": [[4.69, 8.737, 11.446], [5.356, 6.507, 6.029], [5.576, 1.519, 9.365], [4.18, 5.397, 5.868], [1.628, 4.806, 5.796], [1.114, 8.47, 7.963], [4.862, 2.052, 10.745], [5.572, 3.568, 12.813], [8.049, 5.33, 6.24], [6.78, 2.412, 8.693], [0.274, 3.46, 17.642], [6.089, 2.103, 6.177], [2.906, 4.525, 8.092], [4.543, 1.202, 13.444], [0.042, 10.028, 6.164], [0.852, 0.046, 12.361], [4.239, 8.312, 18.024], [6.75, 5.894, 5.435], [2.931, 5.589, 9.321], [6.156, 9.298, 12.065], [1.043, 8.726, 6.37], [5.216, 8.067, 10.071], [2.514, 9.02, 5.811], [9.442, 9.755, 8.497], [0.663, 1.808, 9.645], [4.476, 9.098, 7.715], [3.366, 9.651, 11.343], [7.927, 3.803, 6.749], [2.385, 8.748, 14.902], [8.487, 1.21, 6.946], [0.434, 4.715, 10.532], [1.952, 0.925, 10.109], [0.017, 8.71, 9.12], [0.527, 4.742, 12.155], [3.513, 2.834, 6.155], [1.822, 10.153, 11.1], [9.809, 0.623, 12.087], [0.571, 7.324, 5.71], [4.574, 1.642, 6.528], [4.758, 7.742, 8.549], [5.374, 2.033, 12.336], [9.962, 1.52, 10.71], [6.394, 0.161, 9.878], [6.843, 1.318, 12.198], [0.358, 5.767, 6.149], [0.996, 3.358, 9.861], [0.917, 9.013, 10.407], [5.62, 6.753, 7.611], [9.351, 6.058, 8.675], [1.503, 5.835, 10.056], [9.427, 4.989, 9.92], [4.083, 9.208, 6.134], [4.014, 5.091, 10.391], [0.96, 5.661, 13.438], [9.804, 0.37, 7.368], [9.573, 7.452, 9.441], [4.896, 7.964, 5.41], [0.142, 5.61, 7.77], [4.504, 1.344, 8.133], [8.648, 10.043, 11.499], [2.612, 6.036, 13.39], [0.369, 1.413, 8.073], [4.37, 0.25, 5.71], [4.396, 4.278, 16.696], [9.456, 5.36, 5.414], [10.45, 6.97, 13.435], [3.315, 7.041, 8.715], [9.349, 7.468, 14.554], [7.113, 10.478, 11.334], [8.207, 6.273, 7.561], [3.06, 4.377, 6.469], [7.349, 2.369, 7.157], [9.952, 4.72, 16.278], [9.908, 5.185, 23.534], [6.411, 7.992, 23.59], [6.545, 7.848, 13.828], [1.161, 9.143, 23.159], [9.91, 10.435, 23.535], [8.158, 3.893, 23.163], [8.415, 0.875, 17.933], [1.16, 7.673, 21.768], [1.158, 5.149, 21.576], [2.908, 5.186, 23.53], [5.386, 4.403, 15.5], [8.852, 5.778, 17.682], [2.91, 1.31, 22.06], [0.743, 4.886, 14.811], [8.161, 9.142, 23.163], [6.406, 2.743, 23.59], [6.408, 1.306, 22.065], [1.159, 3.893, 23.158], [8.157, 2.422, 21.777], [2.99, 3.553, 16.438], [2.91, 6.559, 22.06], [4.472, 4.865, 19.475], [4.668, 10.399, 21.577], [9.856, 9.065, 19.479], [2.91, 7.996, 23.585], [4.665, 5.15, 21.578], [4.66, 3.893, 23.16], [6.183, 9.657, 15.05], [2.964, 6.19, 19.929], [1.116, 10.178, 19.45], [8.16, 7.672, 21.774], [6.332, 6.028, 12.913], [4.444, 7.704, 12.67], [8.158, 5.146, 21.58], [9.859, 7.584, 18.021], [8.247, 5.026, 19.474], [1.538, 10.04, 16.121], [4.662, 7.674, 21.772], [9.907, 1.307, 22.063], [7.946, 8.517, 17.759], [8.569, 3.803, 15.343], [9.845, 6.403, 19.913], [7.857, 3.324, 18.474], [8.159, 10.397, 21.58], [7.967, 9.953, 19.45], [6.409, 5.183, 23.537], [3.106, 0.968, 19.634], [2.68, 3.659, 19.308], [1.166, 6.29, 18.048], [1.158, 10.398, 21.576], [6.596, 1.807, 17.884], [9.912, 7.995, 23.586], [4.62, 9.822, 19.513], [4.663, 9.143, 23.161], [1.157, 2.422, 21.769], [1.037, 4.847, 19.47], [10.238, 10.374, 15.647], [6.482, 1.109, 19.894], [6.335, 5.667, 19.775], [6.411, 6.557, 22.064], [4.66, 2.424, 21.771], [9.909, 6.558, 22.062], [6.41, 10.433, 23.539], [2.911, 10.436, 23.529], [10.065, 1.096, 19.962], [2.907, 2.745, 23.584], [5.118, 7.327, 15.194], [2.779, 2.134, 17.852], [9.236, 1.299, 13.394], [9.91, 2.745, 23.588], [6.346, 8.907, 19.91], [5.564, 0.023, 17.795], [4.503, 5.332, 12.282], [4.249, 5.605, 17.632], [10.078, 7.303, 15.978], [1.24, 8.808, 17.724], [9.884, 3.808, 19.959], [5.006, 0.718, 15.182], [5.973, 8.528, 16.935], [3.394, 0.767, 16.233], [2.7, 8.917, 19.855], [4.96, 3.202, 17.99], [1.225, 0.906, 17.784], [3.453, 7.488, 14.33], [7.978, 6.532, 14.664], [6.609, 1.591, 15.792], [7.006, 4.525, 14.284], [2.634, 7.512, 18.522], [9.564, 2.349, 18.684], [8.344, 0.386, 15.028], [8.486, 8.793, 14.1]]}, "structure_after_r2SCAN": {"cell_angstrom": [10.5, 10.5, 29.0], "elements": "Si Si Si O O O O O Si O O O O O O O O O Si O Si O O O Si O O O O O Si O Si O O Si Si O Si Si Si O O O Si O O O Si O O Si O Si Si O O O O O O O O Si O O O Si Si O Si Si Hf O O Hf Hf O Hf O O O O O O Hf O Hf O Hf Hf O O Hf Hf O O O O Hf O O Hf O O O O Hf Hf Hf O Hf O O O O O Hf O O O O O Hf O Hf Hf O Hf O O O Hf O Hf O O O O O Hf O O O O In O O O O Ga In O O O O Ga O O In Ga Ga In O", "tags": "10100011001001011011010010101011010110001111011001101101000110010101100012212221222112122222121212221112112111221111212111212122111122222121112111111111111111111111", "positions_angstrom": [[4.714, 8.711, 11.409], [5.356, 6.507, 6.029], [5.594, 1.482, 9.334], [4.18, 5.397, 5.868], [1.628, 4.806, 5.796], [1.114, 8.47, 7.963], [4.843, 1.967, 10.694], [5.551, 3.439, 12.749], [8.049, 5.33, 6.24], [6.78, 2.412, 8.693], [0.268, 3.373, 17.403], [6.089, 2.103, 6.177], [2.906, 4.525, 8.092], [4.497, 1.036, 13.306], [0.042, 10.028, 6.164], [0.88, 0.044, 12.336], [4.137, 8.267, 17.751], [6.75, 5.894, 5.435], [2.938, 5.586, 9.31], [6.212, 9.239, 11.977], [1.043, 8.726, 6.37], [5.254, 8.037, 10.047], [2.514, 9.02, 5.811], [9.442, 9.755, 8.497], [0.701, 1.804, 9.626], [4.476, 9.098, 7.715], [3.387, 9.614, 11.295], [7.927, 3.803, 6.749], [2.427, 8.623, 14.786], [8.487, 1.21, 6.946], [0.454, 4.689, 10.47], [1.98, 0.911, 10.087], [0.017, 8.71, 9.12], [0.575, 4.64, 12.083], [3.513, 2.834, 6.155], [1.85, 10.14, 11.079], [9.831, 0.608, 12.046], [0.571, 7.324, 5.71], [4.574, 1.642, 6.528], [4.758, 7.742, 8.549], [5.353, 1.914, 12.267], [10.006, 1.54, 10.697], [6.428, 0.123, 9.805], [6.844, 1.248, 12.135], [0.358, 5.767, 6.149], [1.03, 3.357, 9.776], [0.927, 9.008, 10.398], [5.62, 6.753, 7.611], [9.351, 6.058, 8.675], [1.508, 5.839, 10.039], [9.432, 4.972, 9.903], [4.083, 9.208, 6.134], [4.031, 5.06, 10.345], [1.02, 5.609, 13.314], [9.804, 0.37, 7.368], [9.576, 7.449, 9.442], [4.896, 7.964, 5.41], [0.142, 5.61, 7.77], [4.504, 1.344, 8.133], [8.697, 10.03, 11.4], [2.676, 5.937, 13.311], [0.369, 1.413, 8.073], [4.37, 0.25, 5.71], [4.346, 4.224, 16.44], [9.456, 5.36, 5.414], [10.56, 6.946, 13.24], [3.315, 7.041, 8.715], [9.398, 7.393, 14.317], [7.153, 10.429, 11.258], [8.207, 6.273, 7.561], [3.06, 4.377, 6.469], [7.349, 2.369, 7.157], [9.9, 4.642, 16.059], [9.825, 5.108, 23.249], [6.328, 7.915, 23.304], [6.59, 7.734, 13.669], [1.078, 9.066, 22.873], [9.827, 10.358, 23.25], [8.075, 3.816, 22.878], [8.338, 0.802, 17.595], [1.077, 7.596, 21.483], [1.075, 5.072, 21.291], [2.825, 5.108, 23.245], [5.388, 4.399, 15.297], [8.779, 5.704, 17.415], [2.827, 1.233, 21.775], [0.75, 4.845, 14.676], [8.078, 9.065, 22.878], [6.323, 2.666, 23.305], [6.326, 1.229, 21.78], [1.076, 3.816, 22.873], [8.074, 2.345, 21.491], [2.961, 3.48, 16.137], [2.827, 6.482, 21.775], [4.39, 4.795, 19.205], [4.585, 10.322, 21.292], [9.792, 8.994, 19.229], [2.827, 7.918, 23.3], [4.582, 5.073, 21.293], [4.577, 3.816, 22.875], [6.204, 9.564, 14.884], [2.89, 6.127, 19.655], [1.043, 10.101, 19.188], [8.077, 7.595, 21.489], [6.325, 5.925, 12.761], [4.494, 7.683, 12.629], [8.076, 5.069, 21.295], [9.806, 7.512, 17.78], [8.16, 4.95, 19.193], [1.506, 9.951, 15.896], [4.579, 7.597, 21.487], [9.824, 1.23, 21.778], [7.921, 8.447, 17.513], [8.566, 3.635, 15.156], [9.762, 6.318, 19.634], [7.782, 3.248, 18.2], [8.076, 10.32, 21.295], [7.91, 9.896, 19.165], [6.326, 5.106, 23.252], [3.029, 0.905, 19.34], [2.606, 3.592, 19.05], [1.101, 6.2, 17.784], [1.075, 10.322, 21.291], [6.496, 1.759, 17.617], [9.83, 7.918, 23.301], [4.518, 9.76, 19.235], [4.58, 9.066, 22.876], [1.074, 2.345, 21.484], [0.956, 4.766, 19.204], [10.201, 10.211, 15.429], [6.426, 1.046, 19.606], [6.254, 5.601, 19.49], [6.328, 6.48, 21.779], [4.577, 2.347, 21.485], [9.826, 6.481, 21.776], [6.327, 10.356, 23.254], [2.828, 10.359, 23.243], [9.946, 1.007, 19.676], [2.824, 2.668, 23.299], [5.201, 7.21, 15.082], [2.642, 2.097, 17.57], [9.212, 1.262, 13.339], [9.827, 2.668, 23.302], [6.271, 8.851, 19.586], [5.492, -0.041, 17.51], [4.492, 5.196, 12.245], [4.137, 5.547, 17.371], [10.072, 7.232, 15.762], [1.186, 8.722, 17.502], [9.796, 3.728, 19.682], [4.965, 0.571, 15.045], [5.943, 8.411, 16.77], [3.318, 0.7, 16.032], [2.63, 8.847, 19.618], [4.892, 3.164, 17.74], [1.123, 0.826, 17.525], [3.526, 7.382, 14.257], [8.091, 6.374, 14.379], [6.513, 1.56, 15.558], [7.03, 4.387, 14.09], [2.561, 7.436, 18.26], [9.488, 2.273, 18.402], [8.289, 0.304, 14.938], [8.486, 8.689, 13.895]]}, "run_times": ["melt and quench of 2 cells with the learned potential PET-MAD, 64 runs (164 atoms): 2,065 to 4,685 s each on 4 vCPUs (AMD EPYC, Intel Xeon).", "r²SCAN relaxation, 128 runs (164 atoms): 97 to 764 s each on 16 vCPUs (AMD EPYC, Intel Xeon).", "HSE06 single point, 4 runs (164 atoms): 404 to 773 s each on 16 vCPUs (AMD EPYC, Intel Xeon)."]}